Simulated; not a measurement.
{"material": "amorphous SiO₂/largely crystalline HfO₂ with an oxide layer of 75% Sr and 25% B", "family": "dipole layers between amorphous silica and largely crystalline hafnia", "design": {"dopant": "B", "codopant": "Sr", "share": 75}, "added_cations_1e14_per_cm2": {"B": 1.81, "Sr": 5.44}, "method": "Learned potentials made this structure. NEP89 quenched the two films, and PET-MAD relaxed them, and then, with every mass set to 25 u, melted the middle of the stack at 5000 K, held it at 3200 K for 4.5 ps, cooled it to 1400 K in 9 ps and then to 100 K, and relaxed it. r²SCAN at 500 eV (PAW, Γ point, dipole correction) then relaxed it for up to 12 steps, towards 0.12 eV/Å. Atoms tagged 0 stayed where the potentials put them, and those tagged 2 moved as one body. The undoped stacks' and crystalline oxides' values were calculated beforehand in the DFT code, with the same PAW files. A threshold shift is the vacuum step of a blank, which is the same stack with a layer of HfO₂, less this stack's.", "check_against_measurements": "This method missed its check: for six elements, differences between mean shifts were 0.32 V off, where 0.25 was allowed and predicting no change gives 0.44. That supports a large change's direction, and not its size. The other quantities are unchecked. No measured shift was compared for B. Measured with Sr alone, in other stacks: the most negative of five caps of unknown dose (Kirsch et al., Applied Physics Letters, 2008), whose shifts were 0.25 to 0.6 V in size (Sivasubramani et al., VLSI Symposium 2007).", "limits": "There is no silicon channel, gate metal or fixed charge, and the layer was put at the interface by hand. The potentials have no explicit long-range electrostatics. PET-MAD's energies favour large dipoles more than r²SCAN's do, so it probably exaggerates differences between layers. The slab's free faces can set its gap. The melt's height is fixed by an assumed volume for each oxide, which the added thickness mostly repeats.", "note": "This is one small glass. Its step scatters from glass to glass by 0.6 to 1.2 V, depending on the layer, so only the mean of many is a prediction. A state's shares are as the DFT code divides it among the atoms, and another division would give other shares.", "zero_of_the_shifts": "The blank only adds HfO₂ to HfO₂, which should shift nothing, yet its vacuum step lies 0.26 ± 0.05 V from that of the stack with no layer, for an unknown cause. So the zero of these shifts is unsure by about that much, and those from the blank were mostly more negative than the measured ones.", "threshold_shift_of_all_cells_V": {"mean": -0.932, "standard_error": 0.089, "cells": 127, "mean_from_the_stack_with_no_layer": -0.661}, "r2SCAN": {"vacuum_step_hafnia_less_silica_eV": -1.107, "slab_gap_eV": 3.979, "highest_filled_state_shares": {"Si": 0.01, "O": 0.94, "Hf": 0.01, "Sr": 0.02, "B": 0.03}, "lowest_empty_state_shares": {"Si": 0.0, "O": 0.4, "Hf": 0.6, "Sr": 0.0, "B": 0.0}, "threshold_shift_V": -0.297, "largest_force_left_eV_per_angstrom": 0.078, "dopants": {"B": {"effective_coordination_number": 2.77, "oxygen_bond_angstrom": 1.379, "share_of_its_oxygens_on_Si": 0.17, "share_of_its_oxygens_on_Hf": 0.5}, "Sr": {"effective_coordination_number": 5.01, "oxygen_bond_angstrom": 2.487, "share_of_its_oxygens_on_Si": 0.45, "share_of_its_oxygens_on_Hf": 0.45}}, "Si_O_Si_bridges": 46, "oxygens_on_one_Si": 5, "O_O_bonds": 0}, "structure_from_the_learned_potentials": {"cell_angstrom": [10.5, 10.5, 29.0], "elements": "Si O Si O O Si Si O Si O O O O Si O Si O O O O Si O Si O O Si Si Si O O O O Si O O Si O O O Si O O O Si O Si O O O O O O O Si Si O O O O O O O Si Si Si O Si O O Si O O O Hf O O O Hf Hf O Hf O O O O O O O O O O Hf O O O Hf O O O Hf O O O O O Hf O O O Hf O Hf O Hf Hf O Hf O O O O O Hf Hf O Hf Hf O O O Hf O Hf Hf O O Hf O O O Hf O Hf Hf O O O O Sr O O Sr B B Sr Sr Sr O O Sr O", "tags": "00001100011011111111101000011110101011010100110101001100111000000000110012211121221212212221111111212211222122122122121112221111221221122122211111111111111111111", "positions_angstrom": [[4.75, 7.036, 8.666], [2.42, 5.132, 5.92], [0.911, 1.338, 6.185], [9.968, 1.146, 5.416], [8.302, 1.062, 12.078], [7.105, 5.435, 9.258], [4.015, 5.354, 6.298], [6.361, 6.863, 8.876], [9.177, 10.267, 5.849], [10.179, 8.038, 9.868], [5.605, 0.401, 11.852], [8.077, 5.046, 8.019], [2.491, 4.178, 15.424], [4.292, 0.833, 10.945], [5.961, 4.36, 9.761], [10.472, 8.223, 11.462], [3.304, 4.674, 10.13], [9.528, 7.096, 12.254], [4.515, 0.702, 9.345], [2.148, 8.678, 9.563], [1.84, 4.709, 9.432], [4.184, 5.686, 7.907], [2.966, 8.528, 11.09], [8.884, 2.545, 8.131], [4.571, 6.675, 5.51], [6.017, 2.934, 6.273], [1.333, 4.062, 6.514], [7.12, 0.307, 11.178], [1.53, 7.855, 11.829], [6.468, 3.198, 13.711], [3.873, 8.178, 12.486], [9.097, 10.41, 7.489], [0.497, 3.588, 12.079], [2.568, 8.235, 5.529], [3.127, 10.274, 11.3], [8.727, 3.839, 7.158], [0.203, 1.977, 12.14], [7.006, 1.218, 9.802], [7.56, 3.459, 6.068], [8.723, 5.701, 12.02], [10.188, 4.301, 6.521], [4.254, 2.485, 11.138], [1.618, 2.688, 5.679], [0.97, 7.788, 8.882], [1.336, 6.194, 9.056], [9.822, 0.749, 11.526], [4.386, 8.223, 7.606], [9.563, 4.369, 12.379], [6.209, 0.022, 7.525], [9.846, 0.803, 9.922], [0.701, 8.116, 7.347], [10.209, 9.089, 5.329], [0.874, 4.028, 10.56], [4.649, 4.015, 10.71], [6.171, 10.5, 5.895], [0.667, 1.459, 7.785], [8.047, 5.736, 10.552], [5.042, 4.863, 12.052], [4.209, 7.495, 10.141], [5.818, 1.536, 5.434], [7.659, 10.104, 5.319], [1.819, 3.884, 8.035], [4.148, 8.184, 5.983], [5.887, 1.155, 8.635], [1.2, 8.951, 6.043], [4.926, 4.071, 5.88], [9.696, 1.158, 8.375], [5.078, 9.391, 5.394], [7.409, 5.693, 13.038], [6.059, 4.672, 13.336], [1.77, 10.483, 6.055], [5.759, 2.565, 7.844], [4.235, 7.7, 19.479], [4.286, 2.534, 23.256], [0.286, 9.537, 21.668], [8.094, 4.292, 16.249], [1.562, 2.558, 18.002], [5.14, 9.538, 19.526], [6.952, 7.784, 22.154], [0.356, 3.027, 14.975], [4.289, 6.032, 23.255], [3.143, 0.784, 23.678], [9.657, 4.555, 19.17], [5.585, 7.782, 23.626], [4.044, 2.704, 17.832], [0.288, 6.036, 21.668], [5.536, 9.536, 21.67], [9.699, 7.543, 19.174], [0.333, 4.283, 23.623], [8.062, 2.534, 21.865], [8.064, 6.034, 21.863], [2.853, 4.318, 18.228], [6.709, 7.811, 20.067], [9.109, 2.212, 18.439], [4.184, 4.322, 19.787], [5.424, 6.012, 19.456], [6.588, 2.5, 17.891], [1.551, 9.502, 17.883], [8.392, 4.284, 23.676], [0.448, 6.062, 19.568], [5.534, 2.535, 21.669], [3.144, 7.785, 23.677], [1.106, 0.789, 19.981], [1.546, 7.8, 20.075], [0.283, 2.533, 21.665], [9.538, 2.533, 23.253], [3.142, 4.284, 23.681], [4.043, 9.53, 17.737], [5.584, 4.283, 23.626], [9.54, 9.533, 23.256], [6.661, 0.852, 19.979], [9.537, 6.033, 23.253], [0.336, 0.785, 23.625], [7.969, 4.079, 18.15], [1.701, 4.284, 22.152], [2.814, 9.535, 21.866], [2.89, 0.788, 17.714], [5.536, 6.033, 21.669], [6.554, 9.536, 18.119], [9.048, 9.938, 18.885], [1.567, 4.267, 19.991], [8.394, 0.786, 23.68], [4.288, 9.534, 23.255], [6.951, 0.784, 22.155], [6.633, 9.003, 14.873], [0.394, 9.418, 19.49], [7.947, 8.067, 18.455], [6.722, 4.229, 19.928], [2.811, 2.535, 21.867], [2.815, 6.033, 21.866], [5.279, 2.536, 19.521], [5.584, 0.786, 23.627], [1.701, 0.783, 22.151], [2.985, 7.742, 17.673], [1.643, 6.057, 17.973], [8.063, 9.534, 21.872], [1.703, 7.784, 22.152], [4.075, 0.818, 19.541], [8.394, 7.781, 23.68], [0.335, 7.785, 23.624], [6.95, 4.284, 22.152], [4.23, 5.826, 17.743], [7.708, 0.758, 18.126], [0.278, 2.635, 19.473], [7.83, 0.272, 16.098], [1.599, 4.06, 13.182], [10.267, 9.759, 11.996], [3.147, 7.703, 15.768], [4.661, 3.0, 15.531], [5.263, 5.433, 14.502], [7.515, 9.308, 10.967], [8.63, 2.443, 14.655], [7.556, 9.419, 15.764], [1.447, 3.681, 14.688], [4.25, 9.532, 14.692], [2.942, 6.214, 13.863], [7.151, 6.444, 15.6], [3.407, 0.944, 15.875], [8.277, 8.42, 16.472], [6.098, 7.701, 11.732], [7.107, 6.152, 18.103]]}, "structure_after_r2SCAN": {"cell_angstrom": [10.5, 10.5, 29.0], "elements": "Si O Si O O Si Si O Si O O O O Si O Si O O O O Si O Si O O Si Si Si O O O O Si O O Si O O O Si O O O Si O Si O O O O O O O Si Si O O O O O O O Si Si Si O Si O O Si O O O Hf O O O Hf Hf O Hf O O O O O O O O O O Hf O O O Hf O O O Hf O O O O O Hf O O O Hf O Hf O Hf Hf O Hf O O O O O Hf Hf O Hf Hf O O O Hf O Hf Hf O O Hf O O O Hf O Hf Hf O O O O Sr O O Sr B B Sr Sr Sr O O Sr O", "tags": "00001100011011111111101000011110101011010100110101001100111000000000110012211121221212212221111111212211222122122122121112221111221221122122211111111111111111111", "positions_angstrom": [[4.75, 7.036, 8.666], [2.42, 5.132, 5.92], [0.911, 1.338, 6.185], [9.968, 1.146, 5.416], [8.28, 1.085, 12.071], [7.102, 5.442, 9.241], [4.015, 5.354, 6.298], [6.361, 6.863, 8.876], [9.177, 10.267, 5.849], [10.17, 8.061, 9.849], [5.569, 0.419, 11.809], [8.077, 5.046, 8.019], [2.288, 4.376, 15.413], [4.259, 0.862, 10.902], [5.964, 4.353, 9.715], [10.446, 8.243, 11.443], [3.274, 4.686, 10.084], [9.506, 7.114, 12.234], [4.504, 0.695, 9.314], [2.141, 8.71, 9.52], [1.808, 4.712, 9.419], [4.184, 5.686, 7.907], [2.944, 8.559, 11.032], [8.884, 2.545, 8.131], [4.571, 6.675, 5.51], [6.017, 2.934, 6.273], [1.333, 4.062, 6.514], [7.098, 0.34, 11.165], [1.506, 7.867, 11.772], [6.341, 3.227, 13.473], [3.826, 8.236, 12.423], [9.097, 10.41, 7.489], [0.462, 3.598, 12.056], [2.568, 8.235, 5.529], [3.082, 10.32, 11.268], [8.727, 3.839, 7.158], [0.188, 1.988, 12.124], [6.992, 1.26, 9.802], [7.56, 3.459, 6.068], [8.702, 5.724, 11.968], [10.188, 4.301, 6.521], [4.233, 2.514, 11.078], [1.618, 2.688, 5.679], [0.97, 7.788, 8.882], [1.32, 6.2, 9.053], [9.799, 0.757, 11.522], [4.386, 8.223, 7.606], [9.532, 4.39, 12.348], [6.209, 0.022, 7.525], [9.83, 0.804, 9.921], [0.701, 8.116, 7.347], [10.209, 9.089, 5.329], [0.839, 4.029, 10.537], [4.629, 4.039, 10.634], [6.171, 10.5, 5.895], [0.667, 1.459, 7.785], [8.092, 5.732, 10.488], [4.978, 4.966, 11.925], [4.19, 7.513, 10.122], [5.818, 1.536, 5.434], [7.659, 10.104, 5.319], [1.819, 3.884, 8.035], [4.148, 8.184, 5.983], [5.887, 1.155, 8.635], [1.2, 8.951, 6.043], [4.926, 4.071, 5.88], [9.696, 1.158, 8.375], [5.078, 9.391, 5.394], [7.344, 5.731, 12.918], [5.979, 4.728, 13.195], [1.77, 10.483, 6.055], [5.759, 2.565, 7.844], [3.817, 7.96, 19.078], [3.854, 2.797, 22.804], [-0.146, 9.8, 21.216], [7.825, 4.506, 15.882], [1.126, 2.789, 17.558], [4.722, 9.797, 19.091], [6.52, 8.047, 21.702], [0.185, 3.22, 14.836], [3.857, 6.295, 22.803], [2.711, 1.047, 23.226], [9.243, 4.799, 18.773], [5.153, 8.045, 23.174], [3.612, 2.912, 17.441], [-0.144, 6.299, 21.216], [5.105, 9.799, 21.218], [9.3, 7.8, 18.727], [-0.098, 4.546, 23.171], [7.63, 2.797, 21.413], [7.633, 6.297, 21.411], [2.421, 4.571, 17.663], [6.278, 8.091, 19.628], [8.692, 2.455, 18.002], [3.77, 4.59, 19.294], [4.989, 6.265, 19.004], [6.157, 2.755, 17.434], [1.096, 9.789, 17.434], [7.961, 4.547, 23.224], [0.044, 6.31, 19.119], [5.102, 2.798, 21.217], [2.713, 8.048, 23.225], [0.694, 1.046, 19.535], [1.146, 8.061, 19.6], [-0.149, 2.796, 21.213], [9.106, 2.796, 22.801], [2.71, 4.548, 23.229], [3.605, 9.785, 17.339], [5.152, 4.546, 23.174], [9.109, 9.796, 22.804], [6.238, 1.108, 19.53], [9.106, 6.296, 22.801], [-0.096, 1.048, 23.173], [7.572, 4.318, 17.768], [1.269, 4.547, 21.7], [2.383, 9.798, 21.414], [2.454, 1.043, 17.312], [5.105, 6.296, 21.216], [6.122, 9.787, 17.654], [8.598, 10.196, 18.508], [1.159, 4.526, 19.521], [7.963, 1.049, 23.228], [3.856, 9.797, 22.803], [6.519, 1.047, 21.703], [6.405, 9.141, 14.375], [-0.035, 9.678, 19.047], [7.537, 8.338, 18.067], [6.299, 4.478, 19.5], [2.38, 2.798, 21.415], [2.384, 6.296, 21.414], [4.835, 2.804, 19.094], [5.153, 1.049, 23.175], [1.269, 1.046, 21.699], [2.543, 7.998, 17.317], [1.187, 6.316, 17.495], [7.631, 9.797, 21.42], [1.271, 8.047, 21.7], [3.649, 1.069, 19.139], [7.962, 8.044, 23.228], [-0.096, 8.048, 23.172], [6.519, 4.547, 21.7], [3.8, 6.133, 17.314], [7.281, 1.007, 17.714], [-0.128, 2.898, 19.032], [7.402, 0.507, 15.666], [1.591, 4.1, 13.126], [10.243, 9.77, 11.999], [2.748, 7.964, 15.42], [4.556, 3.067, 15.289], [5.162, 5.476, 14.356], [7.51, 9.353, 10.921], [8.486, 2.564, 14.464], [7.233, 9.641, 15.329], [1.309, 3.831, 14.598], [3.969, 9.749, 14.424], [2.847, 6.329, 13.715], [7.034, 6.675, 15.255], [3.039, 1.192, 15.489], [7.959, 8.714, 16.112], [6.064, 7.837, 11.8], [6.72, 6.398, 17.691]]}, "run_times": ["melt and quench of 2 cells with the learned potential PET-MAD, 64 runs (161 atoms): 2,542 to 6,473 s each on 4 vCPUs (AMD EPYC, Intel Xeon).", "r²SCAN relaxation, 127 runs (161 atoms): 115 to 875 s each on 16 vCPUs (AMD EPYC, Intel Xeon).", "HSE06 single point, 4 runs (161 atoms): 391 to 465 s each on 16 vCPUs (AMD EPYC)."]}